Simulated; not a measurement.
{"formula": "V3Rh2Pd3", "space_group": "Immm", "property": "electric field gradients and quadrupole couplings", "method": {"name": "r²SCAN", "program": "our DFT code", "known_error": "In our tests on 74 crystals, none a known magnet or with a U, 83 quadrupole couplings lay typically 10% from the measured ones, but small ones can be far off, and in four salts with nearly degenerate d orbitals Fe's Mössbauer splittings were mostly 1.6 to 3 times too large."}, "notes": ["The gradients are for atoms at rest. Vzz is the tensor's principal value of largest size. A coupling is the size of eQVzz/h, for the isotope's tabulated quadrupole moment Q (Stone, IAEA, INDC(NDS)-0833, 2021). A site's number counts its element's sites in the structure's order.", "The gradients are those of the magnetic state, whose order, uneven filling of the orbitals or slight distortion can give a site a gradient or an asymmetry that the structure's symmetry forbids. Where it makes a site's atoms differ, the largest is given. An NQR line leaves out the hyperfine field of that order, which would split it.", "The remaining notes are on the crystal's structure and ground state.", "r²SCAN can give a metal moments that are too large, or that the real one lacks, and can choose the wrong order.", "r²SCAN's large moments on V made several metals' volumes over 5% too large in our tests."], "caution": "Some of these results are doubtful; see the notes after them.", "structure": {"cell": {"a": 3.816, "b": 3.891, "c": 15.29}, "sites": [["V", "2a", 0, 0, 0], ["V", "4j", 0.5, 0, 0.3616], ["Rh", "4i", 0, 0, 0.2514], ["Pd", "2c", 0.5, 0.5, 0], ["Pd", "4j", 0.5, 0, 0.1216]], "relaxed_in": "r²SCAN", "starting_structure": "a calculated one from the Alexandria database"}, "values": {"sites": {"V1": {"Vzz_1e21_V_per_m2": 2.47, "asymmetry": 0.85, "Vzz_axis": "at 70° to its shortest bond (to Pd)", "isotope": "51V", "quadrupole_coupling_size_MHz": 3.1, "highest_NQR_line_MHz": 0.613}, "V2": {"Vzz_1e21_V_per_m2": 0.58, "asymmetry": 0.68, "Vzz_axis": "at 57° to its shortest bond (to Rh)", "isotope": "51V", "quadrupole_coupling_size_MHz": 0.734, "highest_NQR_line_MHz": 0.15}, "Rh": {"Vzz_1e21_V_per_m2": -1.52, "asymmetry": 0.38}, "Pd1": {"Vzz_1e21_V_per_m2": 3.47, "asymmetry": 0.2, "isotope": "105Pd", "quadrupole_coupling_size_MHz": 55.4, "highest_NQR_line_MHz": 16.5}, "Pd2": {"Vzz_1e21_V_per_m2": 4.8, "asymmetry": 0.4, "isotope": "105Pd", "quadrupole_coupling_size_MHz": 76.5, "highest_NQR_line_MHz": 22.3}}}, "ground_state": {"method": "r²SCAN", "program": "our DFT code", "energy_above_hull_meV_per_atom": 81, "magnetic_order": "antiferromagnetic"}, "notes_on_the_results": {"notes": ["By Löwdin's projections, V1's d orbitals hold 3.79 electrons, and dxy + dx²−y² − (dxz + dyz)/2 − dz² is +0.11, with z along the axis of Vzz; V2's d orbitals hold 3.78 electrons, and dxy + dx²−y² − (dxz + dyz)/2 − dz² is +0.01, with z along the axis of Vzz. These counts move charge from anions to cations, so they compare only between sites with like neighbours, and to about 0.03 electron. A positive imbalance makes Vzz more positive, but uneven p orbitals, which aren't counted, often outweigh it.", "The gradient at Pd1 and Pd2 is what is left of large parts that cancel. In our repeats of gradients over 0.3 × 10²¹ V/m² that passed our other checks, our DFT code's and VASP's sizes differed by over a quarter at 3 of 36 sites of Pd and 12 of 55 of Pt.", "At Rh, Pd1 and Pd2, a coarser mesh of k-points may change the gradient by up to a quarter, or by 0.04 × 10²¹ V/m² where it is small.", "Where the asymmetry is near 1, Vzz's sign and axis say little."]}, "run_times": {"this_property": ["Our DFT code, r²SCAN single point with electric field gradients, 2 runs (16 atoms, spin-polarised): 2.4 min (400 k-points) and 6.2 min (840 k-points) on 16 vCPUs (Intel Xeon).", "Our DFT code, r²SCAN single point (16 atoms, 400 k-points, spin-polarised): 72 s on 16 vCPUs (AMD EPYC).", "Together these used 2.6 vCPU-hours."]}}